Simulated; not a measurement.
{"formula": "Ba2LuNpO6", "space_group": "Fm-3m", "property": "relaxed structure and formation energy", "method": {"name": "r²SCAN+U (U = 1 eV on Np)", "program": "dft", "known_error": "On 18 oxides and halides of Np and Pu in our tests, each left out of the fit of its elements' energies, it missed measured formation enthalpies by 0.04 eV per atom on average, but, partly against estimated enthalpies, it put some halides 0.05 to 0.27 too low."}, "notes": ["A learned potential took the relaxation's first steps, and DFT finished it. No distortion of lower symmetry was looked for, except any that an order of spins or orbitals brings, so the crystal may be unstable against one.", "The values with spin–orbit coupling rest on a further run, with no atom moved and the spins started along c. All the others leave it out.", "The hull is built from a list of measured and predicted phases of these elements, in the same method. Most of those were relaxed by a learned potential and then loosely by DFT, which in a few left the potential's cell as it was.", "The energies of the metals with a U, and of O₂, F₂ and Cl₂, each have a shift that is fitted to measured formation enthalpies.", "The formation energy is relative to bcc Ba, hcp Lu (ferromagnetic in r²SCAN, unlike the real metal; the moments lower that metal by about 25 meV per Lu atom), Np's fitted energy and O₂'s fitted energy.", "Our list of phases has no other structure of this formula, so none was compared.", "The moments on neptunium are the spins alone, without the orbital moment, which opposes the spin and is usually as large or larger. The real moments on neptunium, and their order, may be quite different, or they may vanish.", "Neptunium has no stable isotope, so this crystal is radioactive.", "Its gap is called direct or indirect in the zone of the magnetic cell, which is twice as large as the crystal's primitive cell and folds its bands.", "The formation energy isn't corrected for spin–orbit coupling.", "In our tests on NpO₂ and PuO₂, the gap in r²SCAN+U was 0.9 to 1.4 eV too narrow (against the measured gaps in McCleskey et al., J. Appl. Phys. 113, 013515, 2013).", "With spin–orbit coupling a gap in r²SCAN+U is usually too narrow, so it needn't be nearer the real one than the gap without.", "r²SCAN+U can choose the wrong magnetic order, or give one to a crystal that really has none."], "caution": "Some of these results are doubtful; see the notes after them.", "structure": {"cell": {"a": 8.647}, "sites": [["Ba", "8c", 0.25, 0.25, 0.25], ["Lu", "4a", 0, 0, 0], ["Np", "4b", 0.5, 0.5, 0.5], ["O", "24e", 0.253, 0, 0]], "relaxed_in": "r²SCAN+U (U = 1 eV on Np)", "before_relaxation": {"source": "a guess, made by putting other elements into another crystal's structure, and relaxing or resizing it with learned potentials", "space_group": "Fm-3m", "cell": {"a": 8.592}, "sites": [["Ba", "8c", 0.25, 0.25, 0.25], ["Lu", "4a", 0, 0, 0], ["Np", "4b", 0.5, 0.5, 0.5], ["O", "24e", 0.2527, 0, 0]]}}, "values": {"formation_energy_eV_per_atom": -3.473, "energy_above_hull_meV_per_atom": 0, "band_gap_eV": 1.76, "gap_is_direct": true, "least_direct_gap_eV": 1.76, "density_g_per_cm3": 8.04, "volume_Å3_per_atom": 16.16, "magnetic_order": "antiferromagnetic", "kind_of_order_is_decided_in_this_method": true, "net_moment_μB_per_formula_unit": 0.0, "band_gap_with_spin_orbit_eV": 1.54, "dimensions_of_bonding": 3, "is_polar": false, "nearest_neighbours_Å": {"Np–O": 2.14, "Lu–O": 2.19, "Ba–O": 3.06}, "neighbours": {"Ba": "12 O at 3.06 Å [BaO₁₂ cuboctahedron]", "Lu": "6 O at 2.19 Å [LuO₆ octahedron]", "Np": "6 O at 2.14 Å [NpO₆ octahedron]", "O": "1 Np at 2.14 Å, 1 Lu at 2.19 Å and 4 Ba at 3.06 Å"}, "shortest_distances_of_other_pairs_Å": {"Ba–Lu": 3.74, "Ba–Np": 3.74}, "lowest_mixture_of_other_formulas": [{"formula": "Ba3NpO6", "space_group": "P2_1/c", "share_of_atoms": 0.5, "formation_energy_eV_per_atom": -3.19, "structure_is_from": "our own calculations"}, {"formula": "Lu2O3", "space_group": "Ia-3", "share_of_atoms": 0.25, "formation_energy_eV_per_atom": -3.949, "structure_is_from": "the Materials Project"}, {"formula": "BaNpO3", "space_group": "Pnma", "share_of_atoms": 0.25, "formation_energy_eV_per_atom": -3.444, "structure_is_by_analogy": true}], "energy_above_that_mixture_meV_per_atom": -30}, "notes_on_the_results": {"notes": ["Through its 12 O, Ba shares faces with 6 Ba, 4 Lu and 4 Np, and corners with 12 Ba. Through its 6 O, Lu shares faces with 8 Ba, and corners with 6 Np. Through its 6 O, Np shares faces with 8 Ba, and corners with 6 Lu.", "The relaxed crystal is itself among the listed phases, one built by analogy with a form of Ba₂LuUO₆.", "An order of the f orbitals strains the crystal by up to 0.4% and shifts atoms by up to 0.02 Å, which is averaged out in the structure that is given.", "Occupations of the f shells' natural orbitals, out of 1 for each spin, with U = 1 eV on Np: Np, majority 1.00, 0.99, 0.29 × 2, 0.19, 0.10 × 2 and minority 0.18 × 3, 0.08 × 2, 0.06, 0.00. These 5f orbitals are found without spin–orbit coupling, which would mix them, so the real states are combinations of them.", "The electrons with a U may settle in several states, and this is the lowest that a search found in this cell. The orbitals with a U have less symmetry than the starting structure, and the atoms were free to follow."]}, "run_times": {"relaxation_and_ground_state": ["The learned potential PET-OMat, first guess at the structure, which DFT may not use (10 atoms): 10 s on 4 vCPUs (AMD EPYC).", "r²SCAN+U single point, 15 runs: from 10 s (10 atoms, 4×4×4 k-mesh, spin-polarised, light settings) to 45 s (10 atoms, 4×4×4 k-mesh, spin-polarised) on 4 vCPUs, summing to 5.2 min.", "r²SCAN+U single point (20 atoms, 108 k-points, spin-polarised): 35 s on 16 vCPUs (Intel Xeon).", "r²SCAN+U search for the lowest filling of the orbitals, 3 runs (16 k-points, spin-polarised, light settings): from 33 s (20 atoms) to 51 s (10 atoms) on 4 vCPUs, summing to 2.2 min.", "r²SCAN+U relaxation, 3 runs (10 atoms, 4×4×4 k-mesh, spin-polarised): from 48 s (8 steps) to 2.4 min (9 steps) on 4 vCPUs (AMD EPYC), summing to 4.4 min.", "r²SCAN+U relaxation (10 atoms, 6×6×6 k-mesh, spin-polarised, 2 steps): 20 s on 16 vCPUs (Intel Xeon).", "r²SCAN+U single point with band energies, 2 runs (20 atoms, 108 k-points, spin-polarised): 19 s (bands at 3 k-points) and 29 s (bands at 40 k-points) on 16 vCPUs (Intel Xeon).", "r²SCAN+U single point with band energies (20 atoms, 25 k-points, bands at 7 k-points, spin-polarised): 34 s on 4 vCPUs (Intel Xeon).", "r²SCAN+U+SOC single point with band energies, 2 runs (20 atoms, 25 k-points): 2.9 min (bands at 7 k-points) and 14 min (with a search for the band edges over many further k-points) on 16 vCPUs (Intel Xeon).", "Together these used 5.8 vCPU-hours."]}}